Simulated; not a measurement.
{"formula": "CuSbOTe", "space_group": "Pbcm", "property": "electric field gradients and quadrupole couplings", "method": {"name": "r²SCAN", "program": "dft", "known_error": "In our tests on 74 crystals, 83 quadrupole couplings of various elements lay typically 10% from the measured ones, and within 25% four times in five, though small ones can be far off."}, "notes": ["The gradients are for atoms at rest. Vzz is the tensor's principal value of largest size. A coupling is the size of eQVzz/h, for the isotope's tabulated quadrupole moment Q (Stone, IAEA, INDC(NDS)-0833, 2021). A site's number counts its element's sites in the structure's order.", "Spin–orbit coupling is left out, which can move the gradients at and beside Sb and Te. In our tests it moved some heavy elements' by next to nothing, and Bi's in Bi₂Se₃ by over half.", "The remaining notes are on the crystal's structure and ground state.", "r²SCAN puts Cu's and Ag's filled d levels too high, so such a compound's gap is typically 0.6 to 1.1 eV too narrow, and can close."], "values": {"sites": {"Cu": {"Vzz_1e21_V_per_m2": 2.9, "asymmetry": 0.23, "Vzz_axis": "at 71° to its shortest bond (to Te)", "isotope": "63Cu", "quadrupole_coupling_size_MHz": 15.4, "highest_NQR_line_MHz": 7.79}, "Sb1": {"Vzz_1e21_V_per_m2": -21.1, "asymmetry": 0.4, "isotope": "121Sb", "quadrupole_coupling_size_MHz": 277, "highest_NQR_line_MHz": 80.6}, "Sb2": {"Vzz_1e21_V_per_m2": -29.9, "asymmetry": 0.1, "isotope": "121Sb", "quadrupole_coupling_size_MHz": 393, "highest_NQR_line_MHz": 118}, "O": {"Vzz_1e21_V_per_m2": -8.53, "asymmetry": 0.53, "isotope": "17O", "quadrupole_coupling_size_MHz": 5.28, "highest_NQR_line_MHz": 1.51}, "Te1": {"Vzz_1e21_V_per_m2": -11.4, "asymmetry": 0.18}, "Te2": {"Vzz_1e21_V_per_m2": 39.5, "asymmetry": 0.59}}}, "structure": {"cell": {"a": 9.991, "b": 5.767, "c": 11.07}, "sites": [["Cu", "8e", 0.0081, 0.022, 0.1174], ["Sb", "4c", 0.4035, 0.25, 0], ["Sb", "4d", 0.3434, 0.8298, 0.25], ["O", "8e", 0.4751, 0.547, 0.6128], ["Te", "4c", 0.8271, 0.25, 0], ["Te", "4d", 0.178, 0.2466, 0.25]], "relaxed_in": "r²SCAN", "starting_structure": "a calculated one from the Open Quantum Materials Database"}, "ground_state": {"method": "r²SCAN", "program": "dft", "energy_above_hull_meV_per_atom": 112, "magnetic_order": "none"}, "notes_on_the_results": {"notes": ["By Löwdin's projections, Cu's d orbitals hold 9.83 electrons, and dxy + dx²−y² − (dxz + dyz)/2 − dz² is −0.02, with z along the axis of Vzz. These counts move charge from anions to cations, so they compare only between sites with like neighbours, and to about 0.03 electron. A positive imbalance makes Vzz more positive, but uneven p orbitals, which aren't counted, often outweigh it.", "At Sb1, Sb2, O, Te1 and Te2, a coarser mesh of k-points may change the gradient by up to a quarter, or by 0.04 × 10²¹ V/m² where it is small."]}, "run_times": {"this_property": ["r²SCAN single point with electric field gradients, 2 runs (32 atoms): 30 s (90 k-points) and 64 s (168 k-points) on 16 vCPUs (Intel Xeon).", "r²SCAN single point (32 atoms, 160 k-points): 64 s on 16 vCPUs (Intel Xeon).", "Together these used 42 vCPU-minutes."]}}